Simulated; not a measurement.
{"formula": "Ba2NbWO6", "space_group": "Fm-3m", "property": "a calculation that gave no result", "of": {"calculation": "magnetocrystalline anisotropy", "settings": {"functional": "r2SCAN", "self-consistent": false}}, "method": {"name": "magnetocrystalline anisotropy, for the crystal as relaxed in r²SCAN+U (U = 3 eV on W)", "program": "dft"}, "notes": ["The remaining notes are on the crystal's structure and ground state.", "The gap in r²SCAN+U may be too narrow, but a U on Mo or W can also open a gap in a crystal that is really a metal.", "The magnetic orders were compared without spin–orbit coupling, which is strong on W, and can change which is lowest.", "r²SCAN+U can choose the wrong magnetic order, or give one to a crystal that really has none."], "caution": "The crystal's structure or ground state is in some doubt; see the notes after the results.", "structure": {"cell": {"a": 8.22}, "sites": [["Ba", "8c", 0.25, 0.25, 0.25], ["Nb", "4a", 0, 0, 0], ["W", "4b", 0.5, 0.5, 0.5], ["O", "24e", 0.2435, 0, 0]], "relaxed_in": "r²SCAN+U (U = 3 eV on W)", "starting_structure": "a calculated one from the Alexandria database"}, "ground_state": {"method": "r²SCAN+U", "program": "dft", "energy_above_hull_meV_per_atom": 30, "magnetic_order": "antiferromagnetic"}, "notes_on_the_results": {"notes": ["The anisotropy is not settled, since r²SCAN loses the gap that the crystal has in its ground state; and since the spins' response to spin–orbit coupling could not be solved in second variation. The finest k-mesh has 245 points, with a smearing of 0.1 eV.", "The remaining notes are on the crystal's structure and ground state.", "The lowest calculated mixture of competing phases rests on the fitted energy of W, with which that metal's compounds are usually off by 0.1 eV for each of its atoms, and seldom by over 0.3. Alloys and other metal-rich compounds of W are left out in r²SCAN+U, and one of them might lower the mixture."]}, "run_times": {"this_calculation": ["r²SCAN single point with force-theorem magnetic anisotropy, stopped by an error (20 atoms, 64 k-points, spin-polarised): 44 s on 16 vCPUs (AMD EPYC).", "r²SCAN single point, 2 runs (20 atoms, 64 k-points, spin-polarised): 70 to 81 s each on 4 vCPUs (AMD EPYC).", "r²SCAN single point, 2 runs (20 atoms, 245 k-points, spin-polarised): 31 to 33 s each on 16 vCPUs (AMD EPYC).", "pymatgen, Ewald sums of magnetic dipoles: 1 s on 4 vCPUs (AMD EPYC).", "Together these used 39 vCPU-minutes."]}}